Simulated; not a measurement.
{"fragment": "SiF2CH3", "formula": "SiCH3F2", "face": "C54-TiSi₂(111)", "about": "Part of a network of reactions for the thermal atomic layer deposition of TiSi2 on itself. The slab was cut from the crystal at rev-vdW-DF2's lattice (a = 4.805, b = 8.267, c = 8.541 Å), and is 6.9 Å thick, with its lowest 42% of atoms held and Si outermost. In rev-vdW-DF2 it had the lowest surface energy of 26 endings of 9 low-index faces that aren't polar, each in its smallest cell, at chemical potentials midway between those of the film's equilibria with its two neighbouring solids. In rev-vdW-DF2's tests of this slab with Cl, CO and an adatom, a finer k-mesh than the energies' moved an energy of adsorption by up to 0.01 eV (1.1%), a wider cell (where the site was the same) by 0.006 eV (0.5%), and more held layers by 0.04 eV (3.5%), where the percentages are of those energies' mean size. The film is taken to be this form of the crystal, though it may grow in another, or be amorphous.", "method": "Plane-wave PAW DFT. rev-vdW-DF2 made the structures and vibrations, from starts that learned potentials proposed, and r²SCAN+rVV10, optB88-vdW and RPBE are single points on those structures. optB88-vdW is close kin to rev-vdW-DF2, so their agreement shows little, and RPBE has no dispersion, so it binds large fragments too weakly. A star marks what is adsorbed. Each fragment is alone in its cell on a clean face, where a film that grows is crowded and rough. Energies are electronic, with no zero-point energy unless they say so. The slab is Ti24Si48, with its lowest 30 atoms held, in a cell of 1.36 nm² by 25 Å, with a dipole correction. Its k-mesh is 2×2 shifted for structures and 3×3 for energies, which are extrapolated from a Gaussian smearing of 0.2 eV. Each energy had a search for lower electronic states. rev-vdW-DF2's also tested for a magnet, and the other methods have spin only where it found one. Free molecules and solids were relaxed in rev-vdW-DF2 too, in cells and meshes of their own, and each method has one cutoff for them and the slab. Atoms count as bonded within 1.22 times the sum of their covalent radii plus 0.1 Å, and hollows of different stacking aren't told apart. Wavenumbers are with the slab held still, so by the reduced mass the stretch of a bond to one of its atoms is too low, by up to about half where that atom is much the lighter.", "search": "The learned potential PET-MAD relaxed 112 starts, which were made by docking it at random sites. It then tried 64 changes to the lowest. Another learned potential relaxed 144 more starts. DFT relaxed 5 of the proposed structures.", "known_errors": ["Against 9 binding energies of H, O and small molecules on Ru, Rh and Ir, derived from measurements, the mean absolute error was 0.33 eV (29% of the mean size) in rev-vdW-DF2, 0.49 (43%) in r²SCAN+rVV10, 0.33 (29%) in optB88-vdW and 0.29 (25%) in RPBE. In rev-vdW-DF2, all of them were too strong. RPBE's error is mostly that of NH₃ and two alkanes, which it binds too weakly or not at all. In rev-vdW-DF2, 7 differences between them of over 0.2 eV (0.61 on average) were 25% off, and 100% had the right sign. So rev-vdW-DF2 missed our pass mark (0.2 eV and 25%, with differences under 50% off and 85% right in sign). Trends between faces are barely tested. No measured case had a halogen, a precursor or a large ligand, or was on Mo or a compound.", "A random 75 early fragments were searched again, about three times as hard and from another seed. In rev-vdW-DF2 that found a state over 0.1 eV lower (3% of a mean formation energy) in 6 of them, by at most 0.8 eV. The larger ones among them had had about 50 to 65 starts on PET-MAD, where later ones have 112."], "first_starts_that_became_something_else_on_PET-MAD": {"SiFCH3* + F*": 3}, "formation_energy_eV": {"reaction": "CH4(g) + SiH4(g) + 2 HF(g) → SiF2CH3* + 3.5 H2(g)", "rev-vdW-DF2": -2.8, "r²SCAN+rVV10": -2.93, "optB88-vdW": -2.92, "RPBE": -1.84, "range": "1.09 eV, 42% of their mean size (0.13 eV without RPBE)", "signs": "agree"}, "in_rev-vdW-DF2": {"bonded": "Si to 1 Si and 1 Ti", "bonds_to_the_slab_Å": {"Si5–Ti(s)": [2.7], "Si5–Si(s)": [2.87]}, "own_bonds_Å": {"C1–H2": 1.1, "C1–H3": 1.1, "C1–H4": 1.1, "C1–Si5": 1.88, "Si5–F6": 1.64, "Si5–F7": 1.64}, "bader_charge_e": -0.32, "bader_charges_e": {"C1": -0.7, "H2": 0.03, "H3": 0.01, "H4": 0.01, "Si5": 2.07, "F6": -0.87, "F7": -0.88}, "work_function_eV": {"clean": 4.68, "with_it": 4.95}, "d_band_centre_of_the_bonded_atoms_when_clean_eV": 1.13, "largest_move_of_a_slab_atom_Å": 0.06, "wavenumbers_cm-1": "39 45 47 126 135 144 163 230 282 341 653 737 743 767 805 1223 1389 1398 2934 3018 3024", "poses_and_their_eV_above_it_on_the_structures_mesh": [["Si to 1 Si and 1 Ti", 0.0], ["Si to 1 Si and 1 Ti", 0.02], ["Si to 1 Si", 0.14]], "structure_Å": "C1 0.00 0.00 2.82; H2 0.28 -0.24 3.86; H3 0.07 1.09 2.69; H4 -1.04 -0.30 2.65; Si5 1.18 -0.90 1.66; F6 1.15 -2.45 2.17; F7 2.65 -0.41 2.18; Ti(s) 0.63 -0.42 -0.94; Si(s) 2.54 -1.94 -0.64"}, "run_times": ["a search for a fragment's poses with the learned potential PET-MAD (79 atoms): 465 s on 16 vCPUs (AMD EPYC).", "relaxations with a learned potential, and not DFT (79 atoms): 20 s on one shared H100.", "rev-vdW-DF2 relaxation of a slab, 6 runs (72 to 79 atoms): 25 to 202 s each on 16 vCPUs (AMD EPYC).", "rev-vdW-DF2 single point on a slab, with a search for lower electronic states, 3 runs (72 to 79 atoms): 14 to 338 s each on 16 vCPUs (AMD EPYC).", "r²SCAN+rVV10 single point on a slab, with a search for lower electronic states, 2 runs (72 to 79 atoms): 85 to 192 s each on 16 vCPUs (AMD EPYC).", "optB88-vdW single point on a slab, with a search for lower electronic states, 2 runs (72 to 79 atoms): 27 to 80 s each on 16 vCPUs (AMD EPYC).", "RPBE single point on a slab, with a search for lower electronic states, 2 runs (72 to 79 atoms): 19 to 42 s each on 16 vCPUs (AMD EPYC).", "rev-vdW-DF2 force constants of an adsorbate by finite differences in the DFT code, 2 runs (79 atoms): 327 to 469 s each on 16 vCPUs (AMD EPYC)."]}